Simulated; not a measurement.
{"formula": "BaNdSn2S6", "space_group": "Pmc2_1", "property": "surface energy and band edges", "of": {"face": "(0 1 1)", "terminations": ["half a plane of S, with S at 0.49 Å beneath it as cut", "half a plane of S, with 2 S at 0.30 Å and S at 0.45 Å beneath it as cut"]}, "method": {"name": "r²SCAN on a slab", "program": "our DFT code"}, "notes": ["The cut leaves half of one plane on each side, and a face that ends in a whole plane can have very different values.", "The slab's two sides differ, so its energy and stress are their means, and any pair of numbers is in the order of the terminations.", "The slab is bare and stoichiometric. A learned potential (PET-OMat) chose its cut.", "The values leave out spin–orbit coupling.", "The remaining notes are on the crystal's structure and ground state.", "Nd is calculated as trivalent, with its 4f electrons held in the core, so their moment and levels are left out. Its PAW file is pslibrary's, regenerated with an added f projector that was set by agreement with VASP.", "The ground state's values with spin–orbit coupling are our DFT code's without it, plus the changes that VASP finds in r²SCAN, since our DFT code can't add it with our PAW files that hold 4f electrons in the core."], "caution": "Some of these results are doubtful; see the notes after them.", "structure": {"cell": {"a": 4.021, "b": 20.205, "c": 12.032}, "sites": [["Ba", "2a", 0, 0.0792, 0], ["Ba", "2a", 0, 0.3644, 0.4365], ["Nd", "2a", 0, 0.1216, 0.365], ["Nd", "2a", 0, 0.4197, 0.059], ["Sn", "2a", 0, 0.2517, 0.776], ["Sn", "2b", 0.5, 0.0901, 0.6748], ["Sn", "2b", 0.5, 0.2496, 0.1852], ["Sn", "2b", 0.5, 0.4238, 0.7349], ["S", "2a", 0, 0.0149, 0.7397], ["S", "2a", 0, 0.1653, 0.6028], ["S", "2a", 0, 0.2582, 0.0645], ["S", "2a", 0, 0.4924, 0.78], ["S", "2b", 0.5, 0.043, 0.4779], ["S", "2b", 0.5, 0.1228, 0.1875], ["S", "2b", 0.5, 0.1593, 0.8472], ["S", "2b", 0.5, 0.2317, 0.3867], ["S", "2b", 0.5, 0.3181, 0.6357], ["S", "2b", 0.5, 0.3639, 0.9157], ["S", "2b", 0.5, 0.3726, 0.2206], ["S", "2b", 0.5, 0.4761, 0.539]], "relaxed_in": "r²SCAN", "starting_structure": "a measured one from the Crystallography Open Database", "slab": {"atoms": 80, "thickness_A": 20.7, "surface_cell": {"a": 4.02, "b": 23.52, "gamma": 90.0}}}, "values": {"mean_surface_energy_J_per_m2": null, "ionisation_energy_eV": null, "electron_affinity_eV": null}, "ground_state": {"method": "r²SCAN", "program": "our DFT code", "energy_above_hull_meV_per_atom": 0, "magnetic_order_without_4f_moments": "none"}, "notes_on_the_results": {"notes": ["As cut, the slab seems to have an electric field inside, from a polar cut or from charge that passes between its sides, and it wasn't relaxed. Another termination of this face needn't have one. Such a field tilts a slab's levels, and makes its energy depend on its thickness. So its figures are unreliable, and none is given as a value.", "The cut breaks 7.4 Ba–S (3.15 to 3.70 Å), 4.2 Nd–S (2.95 to 3.26 Å) and 1.1 Sn–S (2.49 Å) bonds per nm², besides 1.1 Nd–S (3.66 Å) contacts, for the two new faces together.", "The remaining notes are on the crystal's structure and ground state.", "At its size, the gap in r²SCAN is typically 20 to 40% too narrow, by our tests, and can be under half the real one."], "on_the_method": {"known_error": "None applies, since it gives no value."}}, "run_times": {"this_property": ["The learned potential PET-OMat, first guess at the structure, which DFT may not use (40 atoms): 9 s on 4 vCPUs (AMD EPYC).", "The learned potential PET-OMat, screening and relaxations of candidate slabs, 6 runs: from 7 s (at most 128 atoms) to 10 min (at most 128 atoms, 12 faces) on 16 vCPUs (AMD EPYC), summing to 20 min.", "Our DFT code, r²SCAN relaxation in a fixed cell, 5 runs (cell with vacuum): from 27 s (40 atoms, 12 k-points, 6 steps) to 16 min (160 atoms, 9 k-points, 7 steps) on 16 vCPUs, summing to 32 min.", "Our DFT code, r²SCAN single point, 26 runs: from 36 s (40 atoms, 42 k-points) to 25 min (120 atoms, 28 k-points, cell with vacuum) on 16 vCPUs (Intel Xeon), summing to 2.7 h.", "Our DFT code, r²SCAN single point (40 atoms, 8 k-points, cell with vacuum): 77 s on 4 vCPUs (Intel Xeon).", "Our DFT code, r²SCAN single point, 4 runs (cell with vacuum): from 13 min (160 atoms, 28 k-points) to 32 min (240 atoms, 15 k-points) on 32 vCPUs (Intel Xeon), summing to 90 min.", "Our DFT code, r²SCAN single point with band energies, 2 runs: 32 s (40 atoms, 24 k-points, bands at 1 k-point) and 5.2 min (80 atoms, 21 k-points, bands at 21 k-points, cell with vacuum) on 16 vCPUs (Intel Xeon).", "Our DFT code, HSE06 single point, 2 runs: 3.7 min (40 atoms, 6 k-points) and 3.2 h (80 atoms, 5 k-points, cell with vacuum) on 32 vCPUs (Intel Xeon).", "Our DFT code, HSE06 single point (40 atoms, 8 k-points, cell with vacuum): 31 min on 16 vCPUs (Intel Xeon).", "Together these used 220 vCPU-hours.", "These runs were for 8 cuts of its faces together."]}}